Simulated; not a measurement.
{"formula": "Na3Li3CoF8", "space_group": "C2/m", "property": "Bader charges", "method": {"name": "r²SCAN+U (U = 2.3 eV on Co), with Bader's analysis of the density", "program": "our DFT code", "known_error": "In our tests on over 100 crystals, our DFT code's and VASP's mean charges of an element differed by 0.01 e in the median, and by about 0.3 e at most, in perchlorates, where our DFT code's match a calculation with all the electrons."}, "notes": ["A Bader charge is not an oxidation state: in a salt it's usually smaller, and in an alloy it also counts how the atoms share the space.", "Our own script averages the atoms' charges, and gives any maximum of the density on a bond between two like atoms of a non-metal or metalloid to those atoms.", "The remaining notes are on the crystal's structure and ground state.", "In our tests on five chlorides and bromides, the gap in r²SCAN with a U was up to 1.5 eV too narrow. We have tested no fluoride, whose gap may be several eV too narrow.", "r²SCAN+U can choose the wrong magnetic order, or give one to a crystal that really has none.", "With a U, an order of the d orbitals can distort a crystal far more than it really does."], "caution": "The crystal's structure or ground state is in some doubt; see the notes after the results.", "values": {"mean_charges_e": {"Na": 0.89, "Li": 0.92, "Co": 1.48, "F": -0.86}, "mean_basin_volumes_Å3": {"Na": 7.6, "Li": 3.1, "Co": 8.8, "F": 15.2}}, "structure": {"cell": {"a": 10.413, "b": 6.029, "c": 6.235, "beta": 123.63}, "sites": [["Na", "2a", 0, 0, 0], ["Na", "4e", 0.25, 0.25, 0], ["Li", "2d", 0, 0.5, 0.5], ["Li", "4f", 0.25, 0.25, 0.5], ["Co", "2c", 0, 0, 0.5], ["F", "4i", 0.2334, 0, 0.7141], ["F", "4i", 0.2587, 0, 0.2781], ["F", "8j", 0.0097, 0.2446, 0.2865]], "relaxed_in": "r²SCAN+U (U = 2.3 eV on Co)", "starting_structure": "a calculated one from the Alexandria database"}, "ground_state": {"method": "r²SCAN+U", "program": "our DFT code", "energy_above_hull_meV_per_atom": 50, "magnetic_order": "antiferromagnetic", "kind_of_order_is_decided_in_this_method": false}, "notes_on_the_results": {"notes": ["The remaining notes are on the crystal's structure and ground state.", "The crystal's structure is within 0.1 Å of space group R-3m.", "The crystal's relaxation began in space group R-3m with 15 atoms in the primitive cell, and didn't keep that symmetry.", "The magnetic order is undecided, since the lowest states are too close to rank with confidence."]}, "run_times": {"this_property": ["Our DFT code, r²SCAN+U single point with Bader charges (30 atoms, 108 k-points, spin-polarised): 73 s on 16 vCPUs (Intel Xeon)."]}}